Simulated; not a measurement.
{"formula": "W3TeO12", "space_group": "P1", "property": "electric field gradients and quadrupole couplings", "method": {"name": "r²SCAN", "program": "dft", "known_error": "In our tests on 74 crystals, 83 quadrupole couplings of various elements lay typically 10% from the measured ones, and within 25% four times in five, though small ones can be far off."}, "notes": ["The gradients are for atoms at rest. Vzz is the tensor's principal value of largest size. A coupling is the size of eQVzz/h, for the isotope's tabulated quadrupole moment Q (Stone, IAEA, INDC(NDS)-0833, 2021). A site's number counts its element's sites in the structure's order.", "Spin–orbit coupling is left out, which can move the gradients at and beside W and Te. In our tests it moved some heavy elements' by next to nothing, and Bi's in Bi₂Se₃ by over half.", "We haven't compared a gradient at W1, W2 and W3 with measurement, so the known error doesn't cover it.", "The remaining notes are on the crystal's structure and ground state.", "The gap in r²SCAN is typically 20 to 30% too narrow, by our tests."], "structure": {"cell": {"a": 5.147, "b": 5.312, "c": 7.391, "alpha": 87.63, "beta": 89.99, "gamma": 89.99}, "sites": [["W", "1a", 0, 0, 0], ["W", "1a", 0.0048, 0.0465, 0.4999], ["W", "1a", 0.4928, 0.5005, 0.0239], ["Te", "1a", 0.4984, 0.5456, 0.5237], ["O", "1a", 0.0888, 0.0458, 0.2665], ["O", "1a", 0.2, 0.3328, 0.9785], ["O", "1a", 0.207, 0.7552, 0.5687], ["O", "1a", 0.2891, 0.2526, 0.5677], ["O", "1a", 0.2993, 0.8332, 0.9754], ["O", "1a", 0.4083, 0.5448, 0.2713], ["O", "1a", 0.5927, 0.5396, 0.7735], ["O", "1a", 0.7047, 0.2388, 0.066], ["O", "1a", 0.7095, 0.8349, 0.4736], ["O", "1a", 0.7893, 0.3345, 0.4745], ["O", "1a", 0.7969, 0.7386, 0.0647], ["O", "1a", 0.9082, 0.0383, 0.768]], "relaxed_in": "r²SCAN", "starting_structure": "a calculated one from the Materials Project"}, "values": {"sites": {"W1": {"Vzz_1e21_V_per_m2": 9.73, "asymmetry": 0.24}, "W2": {"Vzz_1e21_V_per_m2": -5.61, "asymmetry": 0.55}, "W3": {"Vzz_1e21_V_per_m2": -7.17, "asymmetry": 0.71}, "Te": {"Vzz_1e21_V_per_m2": -1.08, "asymmetry": 0.28}, "O1": {"Vzz_1e21_V_per_m2": 2.76, "asymmetry": 0.27, "Vzz_axis": "at 30° to its shortest bond (to W)", "isotope": "17O", "quadrupole_coupling_size_MHz": 1.71, "highest_NQR_line_MHz": 0.505}, "O2": {"Vzz_1e21_V_per_m2": 3.36, "asymmetry": 0.52, "Vzz_axis": "at 32° to its shortest bond (to W)", "isotope": "17O", "quadrupole_coupling_size_MHz": 2.08, "highest_NQR_line_MHz": 0.596}, "O3": {"Vzz_1e21_V_per_m2": 12.9, "asymmetry": 0.03, "Vzz_axis": "towards a neighbouring Te", "isotope": "17O", "quadrupole_coupling_size_MHz": 7.97, "highest_NQR_line_MHz": 2.39}, "O4": {"Vzz_1e21_V_per_m2": 12.7, "asymmetry": 0.02, "Vzz_axis": "towards a neighbouring Te", "isotope": "17O", "quadrupole_coupling_size_MHz": 7.84, "highest_NQR_line_MHz": 2.35}, "O5": {"Vzz_1e21_V_per_m2": 3.19, "asymmetry": 0.48, "Vzz_axis": "at 26° to its shortest bond (to W)", "isotope": "17O", "quadrupole_coupling_size_MHz": 1.98, "highest_NQR_line_MHz": 0.569}, "O6": {"Vzz_1e21_V_per_m2": 12.3, "asymmetry": 0.07, "Vzz_axis": "towards a neighbouring Te", "isotope": "17O", "quadrupole_coupling_size_MHz": 7.61, "highest_NQR_line_MHz": 2.28}, "O7": {"Vzz_1e21_V_per_m2": 13.0, "asymmetry": 0.09, "Vzz_axis": "towards a neighbouring Te", "isotope": "17O", "quadrupole_coupling_size_MHz": 8.03, "highest_NQR_line_MHz": 2.41}, "O8": {"Vzz_1e21_V_per_m2": 2.7, "asymmetry": 0.19, "Vzz_axis": "at 21° to its shortest bond (to W)", "isotope": "17O", "quadrupole_coupling_size_MHz": 1.67, "highest_NQR_line_MHz": 0.499}, "O9": {"Vzz_1e21_V_per_m2": 12.2, "asymmetry": 0.1, "Vzz_axis": "towards a neighbouring Te", "isotope": "17O", "quadrupole_coupling_size_MHz": 7.58, "highest_NQR_line_MHz": 2.27}, "O10": {"Vzz_1e21_V_per_m2": 11.8, "asymmetry": 0.06, "Vzz_axis": "towards a neighbouring Te", "isotope": "17O", "quadrupole_coupling_size_MHz": 7.27, "highest_NQR_line_MHz": 2.18}, "O11": {"Vzz_1e21_V_per_m2": 3.19, "asymmetry": 0.41, "Vzz_axis": "at 28° to its shortest bond (to W)", "isotope": "17O", "quadrupole_coupling_size_MHz": 1.98, "highest_NQR_line_MHz": 0.575}, "O12": {"Vzz_1e21_V_per_m2": 2.91, "asymmetry": 0.47, "Vzz_axis": "at 28° to its shortest bond (to W)", "isotope": "17O", "quadrupole_coupling_size_MHz": 1.8, "highest_NQR_line_MHz": 0.52}}}, "ground_state": {"method": "r²SCAN", "program": "dft", "energy_above_hull_meV_per_atom": 15, "magnetic_order": "none"}, "notes_on_the_results": {"notes": ["By Löwdin's projections, O3's p orbital along the axis of Vzz holds 1.46 electrons, and the two across it 1.77 each on average; O4's p orbital along the axis of Vzz holds 1.47 electrons, and the two across it 1.77 each on average; O7's p orbital along the axis of Vzz holds 1.46 electrons, and the two across it 1.77 each on average. These counts move charge from anions to cations, so they compare only between sites with like neighbours, and to about 0.03 electron. In our tests such counts followed large changes of a gradient, but not always those of about 10%."]}, "run_times": {"this_property": ["r²SCAN single point with electric field gradients (16 atoms, 192 k-points): 16 s on 16 vCPUs (AMD EPYC).", "r²SCAN single point (16 atoms, 192 k-points): 20 s on 16 vCPUs (AMD EPYC).", "Together these used 9.6 vCPU-minutes."]}}